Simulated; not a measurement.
{"formula": "In2SeS", "space_group": "R3m", "property": "effective masses", "method": {"name": "r²SCAN+rVV10 without spin–orbit coupling or phonons, as the bare bands' conductivity masses, averaged over each edge's carriers at 300 K", "program": "The DFT code and BoltzTraP2 26.3.1", "known_error": "In our tests against HSE06 with spin–orbit coupling, r²SCAN's mean masses were 8% off for the electrons of 12 semiconductors and 13% off for the holes of nine, which were mostly too light."}, "notes": ["A carrier's mass is the harmonic mean over directions.", "The distance to the next band is the least at one k-point, among the states within 0.1 eV of the edge.", "Spin–orbit coupling on its heavy atoms can change the masses markedly.", "Coordinates of k are in the reciprocal axes of the conventional cell."], "caution": "The crystal's structure or ground state is in some doubt; see the notes after the results.", "values": {"electron_mass_mₑ": 0.29, "electron_masses_by_direction_mₑ": {"in the ab plane": 0.28, "along c": 0.3}, "electron_density_of_states_mass_mₑ": 1.1, "effective_density_of_conduction_states_at_300_K_per_cm3": 2.9e+19, "conduction_bottom_at": "near k = (0.3, 0.31, 1.48)", "distance_to_the_next_conduction_band_eV": 1.59, "hole_mass_mₑ": 0.34, "hole_masses_by_direction_mₑ": {"in the ab plane": 1.9, "along c": 0.13}, "hole_density_of_states_mass_mₑ": 1.7, "effective_density_of_valence_states_at_300_K_per_cm3": 5.8e+19, "valence_top_at": "near k = (0.06, 0.02, 1.5)", "distance_to_the_next_valence_band_eV": 1.16}, "structure": {"cell": {"a": 3.886, "c": 22.753}, "sites": [["In", "3a", 0, 0, 0], ["In", "3a", 0, 0, 0.1685], ["Se", "3a", 0, 0, 0.5751], ["S", "3a", 0, 0, 0.7754]], "relaxed_in": "r²SCAN+rVV10", "starting_structure": "a calculated one from the Alexandria database"}, "ground_state": {"method": "r²SCAN+rVV10", "program": "dft", "energy_above_hull_meV_per_atom": 105, "magnetic_order": "none"}, "notes_on_the_results": {"notes": ["The remaining notes are on the crystal's structure and ground state.", "In r²SCAN+rVV10, a gap as narrow as this crystal's is often half the real one, or less."]}, "run_times": {"this_property": ["r²SCAN+rVV10 single point with band energies, 7 runs (4 atoms, 256 k-points): from 8 s (bands at 66 k-points) to 34 s (bands at 320 k-points) on 4 vCPUs, summing to 2.5 min.", "BoltzTraP2, band interpolation and Boltzmann transport (4 atoms, 2 bands, 742 irreducible k-points): 45 s on 4 vCPUs (AMD EPYC).", "Together these used 13 vCPU-minutes."]}}